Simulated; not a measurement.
{"formula": "Na4Mn2O5", "space_group": "Fddd", "property": "dielectric response", "method": {"name": "r²SCAN+U (U = 1.7 eV on Mn) finite displacements for the vibrations and the Born charges, by forces and Berry phases, and HSE06 perturbation theory for the electronic permittivity, at 0 K, in its magnetic order", "program": "dft", "known_error": "In our tests of this method on magnetic insulators in which HSE06 gave a value, most of them with a U, the electronic permittivity was typically 5% from the measured one (12 crystals, whose mean errors reached 10%), and the static one typically 7% (15, many measured at room temperature, whose mean errors reached 21%)."}, "notes": ["Perturbation theory here doesn't take r²SCAN with spin, so the electronic permittivity is HSE06's, on the same structure.", "The indices and the reflectance, at normal incidence, hold well below the gap and above the vibrations, and the polarisability is by Clausius and Mossotti's relation. A single permittivity is a mean over directions, and the single index and the reflectance follow from the mean electronic permittivity. The principal indices are listed lowest first, and the birefringence is their spread.", "Tensors have x along a and y in the plane of a and b, and a Born tensor is that of the atom at its site's listed position, with a row for each direction of the field. An element's sites are numbered in the structure's order.", "The listed frequencies are harmonic, at Γ and transverse, with each degenerate set given once. Stability away from Γ wasn't calculated.", "The remaining notes are on the crystal's structure and ground state.", "In our tests on oxides, the gap in r²SCAN with a U missed measured ones by 0.5 eV on average, and was about as often too wide as too narrow.", "r²SCAN+U can choose the wrong magnetic order, or give one to a crystal that really has none."], "values": {"static_permittivity": 7.78, "electronic_permittivity": 3.53, "ionic_permittivity": 4.25, "refractive_index": 1.88, "principal_refractive_indices": [1.731, 1.841, 2.048], "birefringence": 0.317, "reflectance_below_the_gap": 0.093, "electronic_polarisability_Å3_per_formula_unit": 14.3, "static_permittivity_tensor": [[10.5, 0, 0], [0, 7.25, 0], [0, 0, 5.63]], "electronic_permittivity_tensor": [[4.2, 0, 0], [0, 3.39, 0], [0, 0, 3.0]], "born_charges_e": [{"site": "Na", "mean": 1.05, "tensor": [[0.94, 0, 0.05], [0, 1.05, 0.02], [0.04, 0.02, 1.17]]}, {"site": "Mn", "mean": 2.58, "tensor": [[4.42, 0, -0.03], [0, 1.53, 0], [0.01, 0, 1.8]]}, {"site": "O1", "mean": -1.89, "tensor": [[-1.37, 0, 0], [0, -3.1, 0], [0, 0, -1.19]]}, {"site": "O2", "mean": -1.87, "tensor": [[-2.82, 0.3, 0], [0.38, -1.03, 0], [0, 0, -1.77]]}, {"site": "O3", "mean": -1.88, "tensor": [[-2.78, 0.28, 0], [0.38, -1.06, 0], [0, 0, -1.78]]}], "infrared_active_frequencies_cm-1": [137, 148, 160, 194, 199, 226, 240, 254, 265, 273, 273, 291, 291, 355, 372, 387, 398, 416, 433, 453, 495, 527, 556, 588], "permittivity_that_each_adds": [0.0, 0.0, 0.17, 0.02, 0.0, 0.44, 0.0, 0.24, 0.0, 0.0, 0.0, 0.0, 0.18, 0.52, 0.0, 0.49, 0.0, 0.08, 0.32, 1.41, 0.01, 0.05, 0.3, 0.0], "other_optical_frequencies_cm-1": [99, 121, 145, 153, 167, 196, 197, 197, 204, 216, 242, 246, 246, 249, 252, 262, 269, 271, 273, 279, 279, 305, 322, 324, 366, 372, 385, 402, 422, 425, 425, 435, 457, 497, 530, 584, 588, 604, 637], "highest_polar_longitudinal_frequency_cm-1": 678}, "structure": {"origin_choice": 2, "cell": {"a": 5.738, "b": 9.353, "c": 19.584}, "sites": [["Na", "32h", 0.1214, 0.3746, 0.4651], ["Mn", "16f", 0.125, 0.3462, 0.125], ["O", "8a", 0.125, 0.125, 0.125], ["O", "16g", 0.125, 0.125, 0.3096], ["O", "16g", 0.125, 0.125, 0.4414]], "relaxed_in": "r²SCAN+U (U = 1.7 eV on Mn)", "starting_structure": "a measured one from the Crystallography Open Database"}, "ground_state": {"method": "r²SCAN+U", "program": "dft", "energy_above_hull_meV_per_atom": 0, "magnetic_order": "antiferromagnetic"}, "notes_on_the_results": {"notes": ["Of the 4.25 that the ions add to the mean permittivity, 1.41 comes from the vibration at 453 cm⁻¹ (kinetic energy 76% O and 23% Mn), 0.52 from that at 355 cm⁻¹ (70% O and 28% Mn) and 0.49 from that at 387 cm⁻¹ (83% O and 11% Na). The lowest vibration that adds 0.1 or more is at 160 cm⁻¹ (62% Na, 23% Mn and 15% O), and adds 0.17. The polar vibrations' mean frequency, weighted by what each adds and taken over inverse squares, is 329 cm⁻¹.", "The lowest optical vibration's kinetic energy is 56% Mn, 31% O and 13% Na, and the highest one's 69% O and 31% Mn.", "The structure's symmetry forbids piezoelectricity.", "For comparison, the crystal was relaxed again and calculated wholly in PBEsol, with a U of 3.9 eV on Mn. Its volume there is 0.9% larger. Its gap on the k-mesh is then 2.02 eV. That gives a mean electronic permittivity of 4.11 and a static one of 8.57, with the lowest vibration at 96 cm⁻¹. That relaxation, and any run in PBEsol with phonons or Berry phases, count in this record's times, but not in its values."]}, "run_times": {"this_property": ["r²SCAN+U finite-difference Γ-point phonons with their ground state (22 atoms, 75 k-points, spin-polarised): 10 min on 16 vCPUs (Intel Xeon).", "r²SCAN+U single point with Berry-phase polarisation, 19 runs (22 atoms, 6×6×6 k-mesh, spin-polarised): 20 s to 2.2 min each on 16 vCPUs, summing to 29 min.", "HSE06 single point (22 atoms, 15 k-points, spin-polarised): 2.0 min on 16 vCPUs (Intel Xeon).", "HSE06 DFPT permittivity and Born charges with their ground state (22 atoms, 15 k-points, further k-points of its own for the field's response, spin-polarised): 4.0 min on 32 vCPUs (Intel Xeon).", "PBEsol+U single point, 4 runs (22 atoms, spin-polarised): from 12 s (20 k-points, light settings) to 21 s (48 k-points) on 4 vCPUs (AMD EPYC), summing to 65 s.", "PBEsol+U single point (22 atoms, 189 k-points, spin-polarised): 19 s on 16 vCPUs (AMD EPYC).", "PBEsol+U search for the lowest filling of the orbitals, 2 runs (22 atoms, 15 k-points, spin-polarised, light settings): 12 s each on 4 vCPUs (AMD EPYC).", "PBEsol+U relaxation (22 atoms, 48 k-points, spin-polarised, 5 steps): 15 s on 16 vCPUs (AMD EPYC).", "PBEsol+U single point with band energies, 3 runs (22 atoms, 189 k-points, spin-polarised): from 23 s (bands at 40 k-points) to 27 s (bands at 61 k-points) on 16 vCPUs (AMD EPYC), summing to 76 s.", "PBEsol+U DFPT Γ-point phonons, permittivity and Born charges with their ground state (22 atoms, 75 k-points, further k-points of its own for the field's response, spin-polarised): 4.6 min on 16 vCPUs (Intel Xeon).", "Together these used 15 vCPU-hours."]}}